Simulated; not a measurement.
{"formula": "Rh4IrPd", "space_group": "P4/mmm", "property": "relaxed structure and formation energy", "method": {"name": "r²SCAN", "program": "dft", "known_error": "On alloys and other crystals with few anions or none in our tests, it missed measured formation enthalpies by 0.05 eV per atom and volumes by 1.5% on average. Its competing phases and elements may have used any of our builds. Put on one zero, their energies agreed within 0.13 meV per atom in nine of ten, but about one magnetic run in fifty ended in another state."}, "notes": ["A learned potential took the relaxation's first steps, and DFT finished it. No distortion of lower symmetry was looked for, except any that an order of spins or orbitals brings, so the crystal may be unstable against one.", "The values with spin–orbit coupling rest on a further run, with no atom moved. All the others leave it out.", "The hull is built from a list of measured and predicted phases of these elements, in the same method. Most of those were relaxed by a learned potential and then loosely by DFT, which in a few left the potential's cell as it was.", "In our tests the cohesive energies of 22 transition metals missed by 0.4 eV per atom on average, and a compound carries its elements' errors in proportion.", "The states at the Fermi level are averaged over about 0.1 eV.", "A label such as Rh1 counts that element's sites, in the structure's order.", "The formation energy is relative to fcc Rh, fcc Ir and fcc Pd (ferromagnetic in r²SCAN, unlike the real metal; the moments lower that metal by about 10 meV per Pd atom).", "Our list of phases has no other structure of this formula, so none was compared."], "values": {"formation_energy_eV_per_atom": 0.031, "energy_above_hull_meV_per_atom": 46, "cohesive_energy_eV_per_atom": 5.47, "band_gap_eV": 0.0, "states_at_fermi_level_per_eV_per_atom": 1.44, "unenhanced_sommerfeld_coefficient_mJ_per_K2_per_mol_of_atoms": 3.38, "density_g_per_cm3": 14.05, "volume_Å3_per_atom": 13.99, "magnetic_order": "none", "formation_energy_with_spin_orbit_eV_per_atom": 0.025, "band_gap_with_spin_orbit_eV": 0.0, "states_at_fermi_level_with_spin_orbit_per_eV_per_atom": 1.44, "dimensions_of_bonding": 3, "is_polar": false, "nearest_neighbours_Å": {"Rh–Rh": 2.68, "Rh–Ir": 2.69, "Pd–Pd": 2.7}, "neighbours": {"Rh1": "8 Rh (4 at 2.68 and 4 at 2.70 Å) and 4 Pd at 2.75 Å [cuboctahedron]", "Rh2": "8 Rh (4 at 2.68 and 4 at 2.70 Å) and 4 Ir at 2.69 Å [cuboctahedron]", "Ir": "8 Rh at 2.69 Å and 4 Ir at 2.70 Å [cuboctahedron]", "Pd": "4 Pd at 2.70 Å and 8 Rh at 2.75 Å [cuboctahedron]"}, "lowest_mixture_of_other_formulas": [{"formula": "Rh4Ir", "space_group": "I4/m", "share_of_atoms": 0.833, "formation_energy_eV_per_atom": -0.018, "structure_is_from": "Alexandria"}, {"formula": "Pd", "share_of_atoms": 0.167}], "energy_above_that_mixture_meV_per_atom": 46}, "structure": {"cell": {"a": 2.702, "c": 11.499}, "sites": [["Rh", "2g", 0, 0, 0.3284], ["Rh", "2h", 0.5, 0.5, 0.1653], ["Ir", "1a", 0, 0, 0], ["Pd", "1d", 0.5, 0.5, 0.5]], "relaxed_in": "r²SCAN", "before_relaxation": {"source": "a calculated one from the Alexandria database", "space_group": "P4/mmm", "cell": {"a": 2.734, "c": 11.569}, "sites": [["Rh", "2g", 0, 0, 0.3289], ["Rh", "2h", 0.5, 0.5, 0.1648], ["Ir", "1a", 0, 0, 0], ["Pd", "1d", 0.5, 0.5, 0.5]]}}, "notes_on_the_results": {"notes": ["No lower state came from starting with parallel or opposed spins."]}, "run_times": {"relaxation_and_ground_state": ["The learned potential PET-MAD, first guess at the structure, which DFT may not use (6 atoms): 16 s on 4 vCPUs (AMD EPYC).", "r²SCAN single point, 20 runs: from 8 s (6 atoms, 507 k-points, light settings) to 28 s (12 atoms, 196 k-points, spin-polarised, light settings) on 4 vCPUs, summing to 5.5 min.", "r²SCAN relaxation (6 atoms, 484 k-points, 4 steps): 15 s on 4 vCPUs (Intel Xeon).", "r²SCAN single point, 2 runs (12 atoms, 200 k-points, spin-polarised, light settings): 48 to 59 s each on 4 vCPUs (AMD EPYC).", "r²SCAN single point with band energies (6 atoms, 512 k-points, bands at 241 k-points): 18 s on 4 vCPUs (AMD EPYC).", "r²SCAN single point with density of states (6 atoms, 363 k-points, 2,904-point k-mesh for the density of states): 27 s on 4 vCPUs (Intel Xeon).", "r²SCAN+SOC single point with density of states (6 atoms, 363 k-points, 2,904-point k-mesh for the density of states): 26 s on 16 vCPUs (AMD EPYC).", "Together these used 41 vCPU-minutes."]}}